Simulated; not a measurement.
{"formula": "Ga2O3", "space_group": "C2/m", "property": "a calculation that gave no result", "of": {"calculation": "a search for hops corrected by DFT", "settings": {"ion": "Ga", "by": "vacancy", "directions": 1}}, "method": {"name": "a search for hops corrected by DFT, for the crystal as relaxed in r²SCAN", "program": "UPET 0.3.1, and the DFT code"}, "notes": ["The remaining notes are on the crystal's structure and ground state.", "The gap in r²SCAN is typically 20 to 30% too narrow, by our tests."], "caution": "Some of these results are doubtful; see the notes after them.", "structure": {"cell": {"a": 12.257, "b": 3.039, "c": 5.808, "beta": 103.8}, "sites": [["Ga", "4i", 0.0905, 0, 0.2948], ["Ga", "4i", 0.3413, 0, 0.1855], ["O", "4i", 0.1642, 0, 0.6091], ["O", "4i", 0.1733, 0, 0.0635], ["O", "4i", 0.4963, 0, 0.7562]], "relaxed_in": "r²SCAN", "starting_structure": "a measured one from the Crystallography Open Database"}, "ground_state": {"method": "r²SCAN", "program": "dft", "energy_above_hull_meV_per_atom": 0, "magnetic_order": "none"}, "notes_on_the_results": {"notes": ["No barrier is given for Ga by vacancies, since DFT didn't settle the saddle in 10 steps from the learned potential's structure. The search ran in the learned potential PET-OMat, in a supercell of 60 atoms that repeats every 8.7 Å, with the crystal's lattice held. The vacancy is made by removing Ga³⁺, against a uniform background charge. A real vacancy may take a lower charge than that. As the potential relaxes it in this supercell, without DFT, the vacancy is split, with one Ga between two empty sites, Ga1 and Ga1, that lie 3.61 Å apart (that Ga has 6 O at 1.98 to 2.02 Å and 8 Ga at 2.94 to 3.44 Å). It is 0.47 eV higher at Ga1 and 0.75 eV higher at Ga2. Energies are counted from the vacancy's lowest form, and the potential's values, in the same supercell, are in brackets. Those, and the lengths of the hops, come from structures that the potential relaxed and DFT didn't. The vacancy's hops calculated in r²SCAN are one from Ga1 to Ga1, of 3.62 Å along [1 0 −2], with its saddle at 0.93 eV (1.27); one from the split form on Ga1/Ga1 to Ga1, of 1.80 Å in the ac plane, at 1.18 eV (1.25); one from the split form on Ga1/Ga1 to the split form on Ga1/Ga1, in which 3 atoms move together, by 3.62, 1.81 and 1.80 Å, at 1.60 eV (1.09). DFT's steps broke off before they had settled the saddle at 0.93 eV, so that energy is only the last step's, and is no result. The potential's own energies, on structures that it relaxed and DFT didn't, give 1.09 eV in this supercell. Taken as they stand, DFT's give a path along c at 1.18 eV. That figure comes from a run that broke down, so it is no result. Within one search, any second potential only recalculates the energies, with no atom moved, and its figures aren't given here.", "In hindsight, the atoms don't move in step in the hop whose moves are 3.62, 1.81 and 1.80 Å, though they're said to move together. At the top of its path, at least one of them has under a third of the fastest one's pace, for the length of its move."]}, "run_times": {"this_calculation": ["The learned potential PET-MAD, relaxations and nudged elastic bands for a vacancy's hops (59 atoms, at least 18 paths, minima and saddles relaxed again with 299 atoms): 63 min on 16 vCPUs (AMD EPYC).", "The learned potential PET-OMat, relaxations and nudged elastic bands for a vacancy's hops (59 atoms, at least 13 paths, minima and saddles relaxed again with 299 atoms): 16 min on 16 vCPUs (AMD EPYC).", "The learned potential PET-OMat, finite-difference Hessian to precondition DFT's steps, 4 runs (59 atoms): 36 to 45 s each on 4 vCPUs (AMD EPYC), summing to 2.6 min.", "r²SCAN single point, 31 runs (59 atoms, 1 k-point, charged cell): 12 to 25 s each on 4 vCPUs (AMD EPYC), summing to 8.9 min.", "Together these used 22 vCPU-hours."]}}